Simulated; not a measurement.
{"formula": "GdNp2O2Se3", "space_group": "I4/mmm", "property": "magnetic ground state among collinear orders", "method": {"name": "r²SCAN", "program": "dft", "known_error": "On compounds of Ce, Yb and the actinides in our tests, it told rightly whether a magnet has a net moment or is an antiferromagnet in 29 of 41, and gave moments to 30 of 43 that have no magnetic order."}, "notes": ["The moments are spins alone, and a site's is that within a sphere whose radius is about 0.4 of its atom's shortest bond.", "The values with spin–orbit coupling rest on a further run, with no atom moved and the spins started along c. All the others leave it out. A small change in an actinide's spin doesn't show that the coupling matters little.", "A partly filled 5f shell has several states in r²SCAN, and a calculation can end in one that is up to 0.1 eV per atom above the lowest, with another gap and another ranking of the magnetic orders.", "The moments on neptunium are the spins alone, without the orbital moment, which opposes the spin and is usually as large or larger. The real moments on neptunium, and their order, may be quite different, or they may vanish.", "r²SCAN puts the filled 5f levels of neptunium too high and the empty ones too low, which can close a gap.", "r²SCAN can give a metal moments that are too large, or that the real one lacks, and can choose the wrong order."], "caution": "Some of these results are doubtful; see the notes after them.", "values": {"magnetic_order": "antiferromagnetic", "kind_of_order_is_decided_in_this_method": true, "net_moment_μB_per_formula_unit": 0.0, "site_moments_μB": {"Gd": [6.98, -6.98], "Np": [2.99, -2.99], "O": [0.03, -0.03]}, "with_spin_orbit": {"sizes_of_spin_moments_μB": {"Gd": 6.95, "Np": 2.85}}, "without_it_on_the_same_k_points": {"sizes_of_spin_moments_μB": {"Gd": 6.98, "Np": 3.0}}, "list_of_orders": [{"order": "spins opposed in half of the Np–Np pairs at 3.73 Å, half at 3.97 Å, half of the Gd–Np pairs at 5.10 Å and all at 6.71 Å", "energy_meV_per_magnetic_atom": -115}, {"order": "the ground state's order (spins opposed in half of the Np–Np pairs at 3.73 Å, half at 3.97 Å, half of the Gd–Np pairs at 5.10 Å and none at 6.71 Å)", "energy_meV_per_magnetic_atom": -99}, {"order": "spins opposed in half of the Np–Np pairs at 3.73 Å, all at 3.97 Å, half of the Gd–Np pairs at 5.10 Å and none at 6.71 Å", "energy_meV_per_magnetic_atom": -81}, {"order": "parallel spins", "energy_meV_per_magnetic_atom": 0}, {"order": "Gd opposed to Np (spins opposed in none of the Np–Np pairs at 3.73 Å, none at 3.97 Å, all of the Gd–Np pairs at 5.10 Å and all at 6.71 Å)", "energy_meV_per_magnetic_atom": 61}, {"order": "spins opposed in all of the Np–Np pairs at 3.73 Å, none at 3.97 Å, half of the Gd–Np pairs at 5.10 Å and half at 6.71 Å", "energy_meV_per_magnetic_atom": 64}]}, "structure": {"cell": {"a": 3.967, "c": 22.037}, "sites": [["Gd", "2a", 0, 0, 0], ["Np", "4e", 0, 0, 0.307], ["O", "4d", 0, 0.5, 0.25], ["Se", "2b", 0, 0, 0.5], ["Se", "4e", 0, 0, 0.1305]], "relaxed_in": "r²SCAN", "starting_structure": "a calculated one, made by putting other elements into a structure from the Materials Project or the Crystallography Open Database and relaxing it with the learned potential PET-OMat"}, "ground_state": {"method": "r²SCAN", "program": "dft", "energy_above_hull_meV_per_atom": 15}, "notes_on_the_results": {"notes": ["By their coarse meshes of k-points, the list's energies can be several meV off.", "Np spins are opposed in half of the Np–Np pairs at 3.77 Å and in half at 3.97 Å. Gd spins are opposed in half of the Gd–Gd pairs at 3.97 Å and in all at 5.61 Å. The spins form (101) layers 1.2 to 1.5 Å apart, three up and three down.", "This is the lowest state found from eight collinear starts. The list's distances and energies, per Gd or Np atom, are from rougher runs with fewer k-points, on the structure relaxed from parallel spins. With the two compared states relaxed and with the full k-points, this state lies 1703 meV per Gd or Np atom below the state that parallel spins led to. The order that is lowest in the list ends 0.1 meV per Gd or Np atom above this one. The list leaves out further states, from +89 up.", "In its magnetic order, a distortion shifts atoms by up to 0.04 Å, which is averaged out in the structure that is given. Before that averaging, Np has 4 O (1 at 2.30, 2 at 2.35 and 1 at 2.39 Å)."]}}